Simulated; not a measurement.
{"formula": "MnB", "space_group": "Pnma", "property": "relaxed structure and ground state", "method": {"name": "optB88-vdW", "program": "VASP 6.6.1", "in_general": "The crystal is relaxed with density functional theory in VASP, a plane-wave PAW code, using optB88-vdW, a nonlocal van der Waals functional, with spin. DFT starts from a learned potential's guess (PET-MAD or PET-OMat) where that lies near the starting structure, and from the starting structure too where the guess goes far. A few collinear magnetic orders are tried wherever a moment survives, and the relaxation keeps the starting symmetry unless such an order lowers it. All this is at 0 K, for perfectly ordered crystals, without zero-point energy, spin–orbit coupling or a Hubbard U. VASP gives the energies, forces and stresses, and our own optimiser moves the atoms and the cell, with the stress corrected for the finite cutoff.", "caveats": ["This functional's exchange is a GGA's, which makes a magnetic insulator's gap far too narrow, or closes it. In our test rev-vdW-DF2 gave NiCl₂ 1.0 eV, where HSE06 gave 4.2."]}, "notes": ["This functional's exchange is a GGA's, which makes a magnetic insulator's gap far too narrow, or closes it. In our test rev-vdW-DF2 gave NiCl₂ 1.0 eV, where HSE06 gave 4.2."], "values": {"volume_Å3_per_atom": 8.36, "density_g_per_cm3": 6.53, "formation_energy_eV_per_atom": -0.458, "band_gap_eV": 0.0, "magnetic_order": "ferromagnetic", "net_spin_moment_μB_per_formula_unit": 1.86, "largest_atomic_spin_moment_μB": 1.83}, "structure": {"cell": {"a": 5.46, "b": 2.978, "c": 4.113}, "sites": [["Mn", "4c", 0.1749, 0.25, 0.1219], ["B", "4c", 0.0336, 0.25, 0.6146]], "relaxed_in": "optB88-vdW", "starting_structure": "a measured one from the Crystallography Open Database", "before_relaxation": {"space_group": "Pnma", "cell": {"a": 5.563, "b": 2.977, "c": 4.147}, "sites": [["Mn", "4c", 0.1759, 0.25, 0.1208], ["B", "4c", 0.0341, 0.25, 0.6128]]}}, "measured": ["Measured at 300 K: a = 5.563 Å, b = 2.977 Å and c = 4.147 Å (Bocarsly et al., Chemistry of Materials, 2019; COD 4003013). The relaxed volume is 2.6% smaller. In the measured cell, the relaxed fractional coordinates put every atom within 0.01 Å of its measured place."], "notes_on_the_results": {"notes": ["Relaxed MnB: space group Pnma, 8 atoms in the primitive cell, 8.36 Å³ per atom, 6.53 g/cm³", "Neighbours: Mn has 7 B at 2.16 to 2.22 Å and 10 Mn at 2.62 to 2.98 Å. B has 2 B at 1.80 Å (112° apart) and 7 Mn at 2.16 to 2.22 Å.", "Formation energy: −0.458 eV per atom, from antiferromagnetic γ-Mn (space group I4/mmm, not its usual form) and α-rhombohedral B (space group R-3m).", "Magnetism: ferromagnetic, with a net moment of 1.86 μB per formula unit (μ₀M = 1.295 T). The moments within atomic spheres, whose radii are about 0.4 of each atom's shortest bond and so grow with it, are Mn 1.83, B −0.07 μB.", "This is the lowest state found from 18 collinear starts. On the structure relaxed from parallel spins, rougher runs with fewer k-points give the states these energies in meV per Mn, by the share of Mn–Mn pairs that are opposed: parallel, 0; none at 2.62 Å, half at 2.67 Å and half at 2.93 Å, +70; half at 2.62 Å, half at 2.67 Å and none at 2.93 Å, +98; half at 2.62 Å, half at 2.67 Å and half at 2.93 Å (1.3 μB on Mn), +130; all at 2.62 Å, none at 2.67 Å and all at 2.93 Å (1.3 μB on Mn), +156. With each relaxed and with the full k-points, the best other state lies 63 meV per Mn higher. The list leaves out further states, from +144 up.", "Band gap (optB88-vdW): none, so it is a metal. The density of states at the Fermi level, averaged over about 0.1 eV, is 0.50 per eV per atom. Its spin polarisation is 31%, in favour of the majority spin."]}, "run_times": {"this_calculation": ["VASP, optB88-vdW single point, 16 runs (8 atoms): from 29 s (360 k-points, light settings) to 93 s (320 k-points, spin-polarised, light settings) on 16 vCPUs, summing to 16 min.", "VASP, optB88-vdW single point, 11 runs (16 atoms, spin-polarised): from 1.9 min (200 k-points, light settings) to 4.5 min (336 k-points) on 32 vCPUs, summing to 34 min.", "The learned potential PET-OMat, finite-difference Hessian to precondition DFT's relaxation, 4 runs: from 8 s (8 atoms) to 12 s (16 atoms) on 4 vCPUs, summing to 40 s.", "VASP, optB88-vdW relaxation (8 atoms, 280 k-points, spin-polarised, 4 steps): 3.6 min on 16 vCPUs (AMD EPYC).", "VASP, optB88-vdW relaxation, 3 runs (16 atoms, spin-polarised): from 7.6 min (150 k-points, 4 steps) to 12 min (336 k-points, 3 steps) on 32 vCPUs, summing to 30 min.", "VASP, optB88-vdW single point with band energies (8 atoms, 660 k-points, bands at 290 k-points, spin-polarised): 4.3 min on 16 vCPUs (AMD EPYC).", "Together these used 40 vCPU-hours."]}}